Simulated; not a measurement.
{"formula": "Sr3Mo2O7", "space_group": "Immm", "property": "Bader charges", "method": {"name": "r²SCAN+U (U = 2.7 eV on Mo), with Bader's analysis of the density", "program": "our DFT code", "known_error": "In our tests on over 100 crystals, our DFT code's and VASP's mean charges of an element differed by 0.01 e in the median, and by about 0.3 e at most, in perchlorates, where our DFT code's match a calculation with all the electrons."}, "notes": ["Sites are numbered by element in the order of the structure's list, and are given only where an element's atoms differ by 0.05 e or more.", "A Bader charge is not an oxidation state: in a salt it's usually smaller, and in an alloy it also counts how the atoms share the space.", "Our own script averages the atoms' charges, and gives any maximum of the density on a bond between two like atoms of a non-metal or metalloid to those atoms.", "Electrons between the atoms, as in an electride, count as an atom's unless the density has a maximum there.", "The remaining notes are on the crystal's structure and ground state.", "r²SCAN+U can choose the wrong magnetic order, or give one to a crystal that really has none.", "With a U, an order of the d orbitals can distort a crystal far more than it really does."], "caution": "The crystal's structure or ground state is in some doubt; see the notes after the results.", "structure": {"cell": {"a": 3.899, "b": 4.048, "c": 20.863}, "sites": [["Sr", "2a", 0, 0, 0], ["Sr", "4i", 0, 0, 0.1868], ["Mo", "4i", 0, 0, 0.4016], ["O", "2c", 0.5, 0.5, 0], ["O", "4i", 0, 0, 0.3028], ["O", "4j", 0.5, 0, 0.0974], ["O", "4j", 0.5, 0, 0.4024]], "relaxed_in": "r²SCAN+U (U = 2.7 eV on Mo)", "starting_structure": "a calculated one from the Materials Project"}, "values": {"mean_charges_e": {"Sr": 1.61, "Mo": 2.3, "O": -1.35}, "charges_of_unlike_sites_e": {"O1": -1.36, "O2": -1.42, "O3": -1.35, "O4": -1.27}, "mean_basin_volumes_Å3": {"Sr": 16.6, "Mo": 10.0, "O": 13.5}}, "ground_state": {"method": "r²SCAN+U", "program": "our DFT code", "energy_above_hull_meV_per_atom": 19, "magnetic_order": "antiferromagnetic", "kind_of_order_is_decided_in_this_method": false}, "notes_on_the_results": {"notes": ["The remaining notes are on the crystal's structure and ground state.", "The crystal's relaxation began in space group I4/mmm with 12 atoms in the primitive cell, and didn't keep that symmetry.", "Another structure of this formula, one built by analogy in space group P1, lies 18 meV per atom below the crystal.", "The magnetic order is in doubt, since the runs that ranked the orders may have filled the orbitals differently.", "The crystal comes out as a metal with its U, which suits insulators: a U favours moments, and an order of charges or orbitals that would open a gap can be missed."]}, "run_times": {"this_property": ["Our DFT code, r²SCAN+U single point with Bader charges (24 atoms, 320 k-points, spin-polarised): 53 s on 16 vCPUs (AMD EPYC)."]}}